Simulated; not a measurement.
{"formula": "Na2PaTiS4", "space_group": "P2/m", "property": "magnetic ground state among collinear orders", "method": {"name": "r²SCAN", "program": "dft", "known_error": "On compounds of Ce, Yb and the actinides in our tests, it told rightly whether a magnet has a net moment or is an antiferromagnet in 29 of 41, and gave moments to 30 of 43 that have no magnetic order. Its competing phases and elements may have used any of our builds. Put on one zero, their energies agreed within 0.13 meV per atom in nine of ten, but about one magnetic run in fifty ended in another state."}, "notes": ["The moments are spins alone, and a site's is that within a sphere whose radius is about 0.4 of its atom's shortest bond.", "The values with spin–orbit coupling rest on a further run, with no atom moved and the spins started along c. All the others leave it out.", "Few compounds of Pa have been made, so a missing competing phase is likelier than usual.", "A partly filled 5f shell has several states in r²SCAN, and a calculation can end in one that is up to 0.1 eV per atom above the lowest, with another gap and another ranking of the magnetic orders.", "The moments on protactinium are the spins alone, without the orbital moment, which opposes the spin and is usually as large or larger. The real moments on protactinium, and their order, may be quite different, or they may vanish.", "r²SCAN puts the filled 5f levels of protactinium too high and the empty ones too low, which can close a gap.", "r²SCAN can give a metal moments that are too large, or that the real one lacks, and can choose the wrong order."], "caution": "Some of these results are doubtful; see the notes after them.", "values": {"magnetic_order": "antiferromagnetic", "kind_of_order_is_decided_in_this_method": false, "net_moment_μB_per_formula_unit": 0.0, "site_moments_μB": {"Pa": [0.89, -0.89], "Ti": [1.26, -1.26]}, "with_spin_orbit": {"sizes_of_spin_moments_μB": {"Pa": 0.84, "Ti": 1.27}}, "without_it_on_the_same_k_points": {"sizes_of_spin_moments_μB": {"Pa": 0.89, "Ti": 1.26}}, "list_of_orders": [{"order": "the ground state's order (spins opposed in none of the Pa–Ti pairs at 3.77 Å, none of the Pa–Pa pairs at 3.82 Å and all at 7.09 Å)", "energy_meV_per_magnetic_atom": -3.7}, {"order": "parallel spins", "energy_meV_per_magnetic_atom": 0}, {"order": "spins opposed in half of the Pa–Ti pairs at 3.77 Å, none of the Pa–Pa pairs at 3.82 Å and none at 7.09 Å (0.7 μB on Pa)", "energy_meV_per_magnetic_atom": 29}, {"order": "spins opposed in all of the Pa–Ti pairs at 3.77 Å, none of the Pa–Pa pairs at 3.82 Å and all at 7.09 Å (0.4 μB on Pa)", "energy_meV_per_magnetic_atom": 55}]}, "structure": {"cell": {"a": 6.509, "b": 3.82, "c": 7.091, "beta": 107.96}, "sites": [["Na", "1a", 0, 0, 0], ["Na", "1e", 0.5, 0.5, 0], ["Pa", "1f", 0, 0.5, 0.5], ["Ti", "1g", 0.5, 0, 0.5], ["S", "2m", 0.2572, 0, 0.7327], ["S", "2n", 0.2735, 0.5, 0.2813]], "relaxed_in": "r²SCAN", "starting_structure": "a calculated one from the Alexandria database"}, "ground_state": {"method": "r²SCAN", "program": "dft", "energy_above_hull_meV_per_atom": 46}, "notes_on_the_results": {"notes": ["By their coarse meshes of k-points, the list's energies can be several meV off.", "The magnetic order is undecided, since the lowest states are too close to rank with confidence. One of them has a net moment of 3.0 μB per formula unit, and the values are for another. Spins are parallel out to 6.59 Å, and opposed in all of the Pa–Pa pairs at 7.09 Å and in all of the Pa–Ti pairs at 7.09 Å. The spins form alternating (001) layers, 6.7 Å apart.", "This is the lowest state found from 11 collinear starts. The list's distances and energies, per Pa or Ti atom, are from rougher runs with fewer k-points, on the structure relaxed from parallel spins. With the full k-points, and relaxed only where that promised a gain, this state lies 3.4 meV per Pa or Ti atom below parallel spins. Relaxing this order promised next to no gain, so its structure is the one to which the parallel start relaxed. The list leaves out further states, from +29 up.", "The ground state's bands, in r²SCAN, touch or overlap only slightly, and that functional can close a real gap."]}}